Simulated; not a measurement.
{"material": "amorphous SiO₂/largely crystalline HfO₂ with an oxide layer of 75% V and 25% Dy", "family": "dipole layers between amorphous silica and largely crystalline hafnia", "design": {"dopant": "V", "codopant": "Dy", "share": 25}, "added_cations_1e14_per_cm2": {"Dy": 1.81, "V": 5.44}, "method": "Learned potentials made this structure. NEP89 quenched the two films, and PET-MAD relaxed them, and then, with every mass set to 25 u, melted the middle of the stack at 5000 K, held it at 3200 K for 4.5 ps, cooled it to 1400 K in 9 ps and then to 100 K, and relaxed it. r²SCAN in our DFT code at 500 eV (PAW, Γ point, dipole correction) then relaxed it for up to 12 steps, towards 0.12 eV/Å. Atoms tagged 0 stayed where the potentials put them, and those tagged 2 moved as one body. The undoped stacks' and crystalline oxides' values were calculated beforehand in our DFT code, with the same PAW files. A threshold shift is the vacuum step of a blank, which is the same stack with a layer of HfO₂, less this stack's. The learned potential is poor for open 4f shells, so it melted Y in place of Dy, and only the DFT relaxation tells the two apart. There Dy is trivalent, with its 4f electrons held in the core, so their levels are left out of the gap.", "check_against_measurements": "This method missed its check: for six elements, differences between mean shifts were 0.32 V off, where 0.25 was allowed and predicting no change gives 0.44. That supports a large change's direction, and not its size. The other quantities are unchecked. Measured with Dy alone, in other stacks: about −0.25 V from a 1 nm cap, of which an unknown share reached the interface (Van Elshocht et al., Journal of Vacuum Science and Technology B 27, 209, 2009). No measured shift was compared for V.", "limits": "There is no silicon channel, gate metal or fixed charge, and the layer was put at the interface by hand. The potentials have no explicit long-range electrostatics. PET-MAD's energies favour large dipoles more than r²SCAN's do, so it probably exaggerates differences between layers. The slab's free faces can set its gap. The melt's height is fixed by an assumed volume for each oxide, which the added thickness mostly repeats.", "note": "This is one small glass. Its step scatters from glass to glass by 0.6 to 1.2 V, depending on the layer, so only the mean of many is a prediction. A state's shares are as our DFT code divides it among the atoms, and another division would give other shares.", "caution": "Some of these results are doubtful; see the notes after them.", "zero_of_the_shifts": "The blank only adds HfO₂ to HfO₂, which should shift nothing, yet its vacuum step lies 0.26 ± 0.05 V from that of the stack with no layer, for an unknown cause. So the zero of these shifts is unsure by about that much, and those from the blank were mostly more negative than the measured ones. This layer's mean shift is negative from the blank and positive from the stack with no layer, so the calculation doesn't show which way it moves a threshold.", "threshold_shift_of_all_cells_V": {"mean": -0.246, "standard_error": 0.07, "cells": 124, "mean_from_the_stack_with_no_layer": 0.017}, "r2SCAN": {"vacuum_step_hafnia_less_silica_eV": -2.702, "slab_gap_eV": 2.067, "highest_filled_state_shares": {"Si": 0.01, "O": 0.96, "Hf": 0.0, "V": 0.02, "Dy": 0.01}, "lowest_empty_state_shares": {"Si": 0.0, "O": 0.26, "Hf": 0.01, "V": 0.73, "Dy": 0.0}, "threshold_shift_V": 1.097, "largest_force_left_eV_per_angstrom": 0.107, "dopants": {"Dy": {"effective_coordination_number": 5.0, "oxygen_bond_angstrom": 2.234, "share_of_its_oxygens_on_Si": 0.27, "share_of_its_oxygens_on_Hf": 0.55}, "V": {"effective_coordination_number": 3.75, "oxygen_bond_angstrom": 1.711, "share_of_its_oxygens_on_Si": 0.32, "share_of_its_oxygens_on_Hf": 0.32}}, "Si_O_Si_bridges": 42, "oxygens_on_one_Si": 12, "O_O_bonds": 0}, "structure_from_the_learned_potentials": {"cell_angstrom": [10.5, 10.5, 30.0], "elements": "Si Si O O Si O O Si O Si Si Si O O O O Si Si O O O O Si O O O O O Si O Si O O O O O Si O Si O Si O O O O O O O O O Si O Si Si Si Si O Si O O O O O Si Si O O O O O O Si O Hf O Hf O O O O O O O O O Hf O Hf Hf O O O O O O Hf Hf O Hf Hf O O O O O O Hf Hf O Hf Hf Hf O O Hf O Hf O O Hf O Hf O O Hf Hf O Hf O O O O O O Hf O O O O Hf O Hf O O O V O O O O O O O O V Dy V O O O O O O O Dy O V O V V", "tags": "01100001000110100010110101011010010101101011100000010111000111101101010122212111112121121221121211112112222111212221222222221211222111221122111111111111111111111111111111", "positions_angstrom": [[4.136, 7.156, 6.393], [7.39, 9.84, 12.267], [5.552, 2.235, 9.736], [8.192, 3.64, 8.711], [0.783, 10.255, 6.045], [3.46, 0.611, 9.077], [5.888, 6.121, 8.612], [6.97, 5.439, 11.403], [10.328, 5.417, 7.99], [1.398, 2.364, 6.538], [1.23, 7.497, 5.964], [6.165, 6.231, 14.316], [3.373, 5.204, 16.506], [1.045, 3.868, 6.114], [3.473, 3.349, 10.948], [9.166, 0.664, 8.91], [3.33, 0.616, 7.47], [4.938, 7.411, 9.008], [6.592, 5.51, 12.96], [4.761, 0.127, 6.93], [3.078, 2.891, 13.542], [2.446, 1.572, 16.015], [5.347, 4.935, 7.589], [3.1, 0.862, 11.693], [4.253, 4.158, 8.499], [7.32, 6.947, 10.918], [7.31, 9.97, 7.146], [1.479, 6.632, 9.848], [8.857, 7.53, 11.015], [4.71, 5.647, 6.274], [8.615, 3.382, 10.259], [0.608, 2.029, 7.919], [0.932, 1.259, 5.409], [1.009, 0.621, 10.13], [3.703, 7.352, 7.952], [5.774, 4.633, 10.689], [5.804, 9.42, 7.214], [5.328, 2.082, 12.33], [8.547, 5.355, 17.852], [8.168, 1.87, 6.764], [10.49, 1.521, 9.32], [9.794, 10.191, 6.641], [6.581, 0.103, 11.097], [3.644, 9.675, 14.379], [9.864, 6.822, 12.063], [0.265, 6.257, 5.521], [1.03, 7.616, 7.593], [5.348, 8.243, 6.146], [2.071, 10.156, 7.063], [5.714, 8.797, 8.718], [7.937, 3.423, 7.138], [10.12, 2.807, 10.23], [8.584, 0.428, 7.388], [2.539, 0.164, 10.355], [4.714, 3.627, 9.964], [2.576, 7.483, 10.721], [6.418, 3.913, 6.961], [10.377, 4.962, 6.428], [2.784, 7.264, 5.536], [4.172, 7.173, 10.418], [8.205, 0.265, 13.373], [2.458, 9.07, 10.44], [8.715, 9.464, 15.882], [0.256, 6.779, 8.758], [3.692, 2.299, 12.218], [0.653, 3.661, 17.272], [2.973, 2.084, 6.84], [9.509, 7.481, 9.51], [0.846, 8.879, 5.194], [8.41, 4.736, 11.093], [8.918, 4.305, 6.183], [6.283, 1.676, 11.077], [3.567, 0.206, 24.742], [10.187, 7.204, 23.279], [6.053, 1.955, 22.979], [8.497, 5.396, 20.767], [6.05, 5.454, 22.986], [2.165, 7.414, 20.454], [7.095, 1.862, 19.147], [9.927, 3.783, 21.155], [9.719, 5.193, 19.034], [6.217, 9.144, 13.128], [0.802, 8.952, 22.986], [8.834, 6.872, 17.426], [0.799, 5.455, 22.992], [7.371, 8.178, 16.626], [8.556, 1.607, 15.768], [2.274, 1.955, 24.371], [5.926, 0.174, 19.505], [8.815, 3.703, 24.747], [8.776, 1.96, 22.783], [7.276, 5.249, 18.899], [9.814, 2.076, 19.236], [3.529, 1.962, 22.787], [9.907, 0.241, 21.075], [10.186, 3.704, 23.276], [3.233, 1.918, 20.652], [5.822, 6.86, 17.352], [0.755, 3.67, 19.478], [8.486, 1.917, 20.695], [6.052, 8.953, 22.983], [7.153, 8.96, 18.787], [5.416, 3.709, 17.46], [3.527, 8.952, 22.79], [3.565, 3.704, 24.745], [8.773, 5.453, 22.79], [2.273, 5.453, 24.375], [3.348, 8.961, 20.752], [4.642, 7.179, 21.143], [8.625, 8.934, 20.586], [2.272, 8.953, 24.374], [0.56, 0.4, 19.153], [8.815, 0.207, 24.737], [8.814, 7.204, 24.749], [7.522, 8.953, 24.371], [7.375, 7.183, 20.708], [10.19, 0.205, 23.27], [6.374, 3.703, 24.796], [3.524, 5.453, 22.789], [7.524, 1.955, 24.367], [3.564, 7.203, 24.744], [4.94, 0.205, 23.272], [6.376, 0.206, 24.796], [1.124, 3.703, 24.802], [3.21, 5.483, 20.61], [7.522, 5.453, 24.374], [7.362, 3.699, 20.919], [5.867, 3.524, 19.443], [1.127, 0.205, 24.797], [1.124, 7.206, 24.806], [6.374, 7.205, 24.799], [1.877, 2.031, 19.125], [4.676, 0.202, 21.169], [2.116, 0.019, 20.519], [4.936, 3.704, 23.271], [8.776, 8.95, 22.788], [4.64, 3.661, 21.082], [9.879, 7.134, 21.015], [0.802, 1.956, 22.983], [4.936, 7.202, 23.273], [4.631, 1.81, 19.224], [5.825, 7.246, 19.396], [4.68, 5.473, 19.2], [2.162, 3.702, 20.981], [1.095, 5.412, 14.056], [0.779, 6.843, 13.204], [1.69, 9.833, 17.582], [1.831, 5.354, 19.104], [5.818, 9.313, 15.95], [0.31, 0.213, 14.723], [7.744, 2.334, 11.114], [9.996, 9.103, 19.114], [4.802, 7.149, 14.274], [5.776, 5.026, 15.348], [1.38, 0.368, 16.217], [0.514, 7.139, 19.037], [9.075, 0.271, 14.885], [7.348, 7.096, 14.978], [0.113, 1.176, 17.112], [8.59, 4.158, 16.792], [2.272, 7.177, 12.265], [8.575, 9.027, 11.549], [10.462, 3.104, 14.917], [0.574, 8.005, 14.272], [2.125, 3.844, 15.13], [7.374, 0.071, 20.89], [9.873, 2.913, 16.407], [4.655, 8.965, 19.219], [5.039, 8.912, 14.445], [4.98, 5.221, 16.878]]}, "structure_after_r2SCAN": {"cell_angstrom": [10.5, 10.5, 30.0], "elements": "Si Si O O Si O O Si O Si Si Si O O O O Si Si O O O O Si O O O O O Si O Si O O O O O Si O Si O Si O O O O O O O O O Si O Si Si Si Si O Si O O O O O Si Si O O O O O O Si O Hf O Hf O O O O O O O O O Hf O Hf Hf O O O O O O Hf Hf O Hf Hf O O O O O O Hf Hf O Hf Hf Hf O O Hf O Hf O O Hf O Hf O O Hf Hf O Hf O O O O O O Hf O O O O Hf O Hf O O O V O O O O O O O O V Dy V O O O O O O O Dy O V O V V", "tags": "01100001000110100010110101011010010101101011100000010111000111101101010122212111112121121221121211112112222111212221222222221211222111221122111111111111111111111111111111", "positions_angstrom": [[4.136, 7.156, 6.393], [7.273, 9.695, 12.21], [5.531, 2.174, 9.702], [8.192, 3.64, 8.711], [0.783, 10.255, 6.045], [3.46, 0.611, 9.077], [5.888, 6.121, 8.612], [6.999, 5.304, 11.409], [10.328, 5.417, 7.99], [1.398, 2.364, 6.538], [1.23, 7.497, 5.964], [6.041, 5.871, 14.29], [3.163, 4.835, 16.466], [1.045, 3.868, 6.114], [3.486, 3.316, 10.94], [9.166, 0.664, 8.91], [3.33, 0.616, 7.47], [4.938, 7.411, 9.008], [6.584, 5.22, 12.954], [4.761, 0.127, 6.93], [3.068, 2.78, 13.53], [2.196, 1.217, 15.884], [5.347, 4.935, 7.589], [3.101, 0.816, 11.678], [4.253, 4.158, 8.499], [7.345, 6.833, 11.009], [7.31, 9.97, 7.146], [1.476, 6.613, 9.849], [8.861, 7.468, 11.044], [4.71, 5.647, 6.274], [8.624, 3.3, 10.238], [0.608, 2.029, 7.919], [0.932, 1.259, 5.409], [1.01, 0.559, 10.103], [3.703, 7.352, 7.952], [5.809, 4.564, 10.634], [5.804, 9.42, 7.214], [5.335, 2.05, 12.303], [8.305, 4.975, 17.82], [8.168, 1.87, 6.764], [10.507, 1.491, 9.308], [9.794, 10.191, 6.641], [6.448, 0.01, 11.099], [3.617, 9.384, 14.138], [9.881, 6.831, 12.129], [0.265, 6.257, 5.521], [1.03, 7.616, 7.593], [5.348, 8.243, 6.146], [2.071, 10.156, 7.063], [5.714, 8.797, 8.718], [7.937, 3.423, 7.138], [10.138, 2.758, 10.24], [8.584, 0.428, 7.388], [2.542, 0.124, 10.337], [4.719, 3.579, 9.936], [2.578, 7.445, 10.724], [6.418, 3.913, 6.961], [10.377, 4.962, 6.428], [2.784, 7.264, 5.536], [4.173, 7.144, 10.42], [7.993, 0.135, 13.37], [2.468, 9.033, 10.468], [8.471, 9.132, 15.808], [0.256, 6.779, 8.758], [3.7, 2.246, 12.186], [0.423, 3.261, 17.239], [2.973, 2.084, 6.84], [9.504, 7.435, 9.543], [0.846, 8.879, 5.194], [8.445, 4.619, 11.132], [8.918, 4.305, 6.183], [6.258, 1.605, 11.038], [3.287, -0.277, 24.697], [9.907, 6.72, 23.233], [5.773, 1.471, 22.933], [8.239, 4.921, 20.721], [5.771, 4.97, 22.94], [1.914, 6.941, 20.405], [6.846, 1.385, 19.102], [9.662, 3.311, 21.114], [9.468, 4.732, 18.995], [6.207, 8.84, 13.067], [0.522, 8.469, 22.941], [8.617, 6.509, 17.48], [0.52, 4.971, 22.946], [7.172, 7.838, 16.619], [8.328, 1.31, 15.802], [1.994, 1.471, 24.325], [5.672, -0.295, 19.457], [8.536, 3.219, 24.702], [8.496, 1.476, 22.738], [7.029, 4.815, 18.851], [9.571, 1.596, 19.201], [3.249, 1.478, 22.741], [9.636, -0.238, 21.044], [9.907, 3.221, 23.23], [2.978, 1.446, 20.598], [5.601, 6.434, 17.31], [0.503, 3.2, 19.436], [8.234, 1.437, 20.643], [5.772, 8.47, 22.938], [6.92, 8.514, 18.753], [5.203, 3.287, 17.397], [3.248, 8.469, 22.744], [3.285, 3.22, 24.7], [8.494, 4.97, 22.745], [1.993, 4.969, 24.33], [3.091, 8.483, 20.699], [4.387, 6.706, 21.102], [8.382, 8.475, 20.538], [1.993, 8.469, 24.328], [0.332, -0.061, 19.048], [8.536, -0.277, 24.692], [8.534, 6.72, 24.703], [7.242, 8.469, 24.326], [7.127, 6.716, 20.666], [9.91, -0.279, 23.225], [6.094, 3.219, 24.751], [3.244, 4.97, 22.743], [7.244, 1.471, 24.322], [3.284, 6.72, 24.698], [4.66, -0.279, 23.227], [6.097, -0.278, 24.751], [0.844, 3.219, 24.757], [2.96, 5.007, 20.56], [7.242, 4.969, 24.328], [7.1, 3.233, 20.853], [5.613, 3.045, 19.375], [0.847, -0.278, 24.751], [0.844, 6.722, 24.761], [6.094, 6.721, 24.754], [1.638, 1.574, 19.079], [4.412, -0.272, 21.121], [1.865, -0.465, 20.435], [4.656, 3.22, 23.226], [8.496, 8.467, 22.743], [4.381, 3.185, 21.026], [9.63, 6.663, 20.969], [0.522, 1.472, 22.938], [4.657, 6.718, 23.227], [4.376, 1.341, 19.169], [5.58, 6.773, 19.353], [4.438, 5.01, 19.157], [1.904, 3.226, 20.947], [1.03, 5.2, 13.987], [0.811, 6.714, 13.244], [1.474, 9.468, 17.495], [1.585, 4.879, 19.076], [5.626, 8.931, 15.903], [0.046, -0.074, 14.646], [7.743, 2.205, 11.035], [9.768, 8.655, 19.072], [4.712, 6.823, 14.145], [5.558, 4.661, 15.276], [1.137, 0.016, 16.137], [0.253, 6.664, 18.994], [8.832, -0.007, 14.871], [7.199, 6.689, 15.044], [-0.11, 0.806, 17.053], [8.366, 3.843, 16.7], [2.259, 7.094, 12.27], [8.522, 8.981, 11.504], [10.234, 2.847, 14.836], [0.696, 7.789, 14.426], [1.922, 3.556, 15.052], [7.108, -0.406, 20.849], [9.638, 2.601, 16.314], [4.409, 8.485, 19.173], [4.967, 8.579, 14.318], [4.779, 4.811, 16.817]]}, "notes_on_the_results": {"known_limit": "Where our DFT code holds a lanthanide's 4f shell in the core, it uses pslibrary's PAW files with an added f projector. That projector was set by agreement with VASP, so a repeat in VASP isn't wholly independent. "}, "run_times": ["melt and quench of 2 cells with the learned potential PET-MAD, 64 runs (170 atoms): 2,067 to 5,485 s each on 4 vCPUs (AMD EPYC, Intel Xeon).", "r²SCAN relaxation in our DFT code, 127 runs (170 atoms): 118 to 1,572 s each on 16 vCPUs (AMD EPYC, Intel Xeon).", "HSE06 single point in our DFT code, 4 runs (170 atoms): 917 to 1,765 s each on 16 vCPUs (AMD EPYC, Intel Xeon)."]}